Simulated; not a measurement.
{"formula": "Ba3Hf2O7", "space_group": "I4/mmm", "property": "orbital make-up of the electronic states", "method": {"name": "r²SCAN, with Löwdin's projections of the states", "program": "our DFT code", "known_error": "In our tests on 61 crystals, our DFT code and VASP agreed within 0.05 eV on a centre and 1 point on a share nine times in ten, but another choice of orbitals often changes a share by 10 to 60% of itself, and typically moves a centre by 0.1 eV, or by 0.3 for an early metal's d and 0.7 for a metal's p."}, "notes": ["Our DFT code projects the states on free atoms' orbitals, made orthogonal by Löwdin's method, and our own script averages over energy, so counts and shares are approximate.", "A shell's centre is the mean energy of the middle 80% of its filled states, over all its element's atoms, and its marks are the means around their 10% and 90% points. Its count includes its share of the bonds, so a formally empty shell has one too.", "What a shell has below the lowest energy that is counted, as in the 2s bands of N, O and F, is left out, so its count can be short.", "Energies are from the valence-band top, and states are counted down to −12 eV, or −17 for Ba 5p. A shell may have gaps between its marks, so its centre is a mean and needn't be a level. Weight in a distant band can pull a mark far out, and the centre too.", "The shares of the highest filled and the lowest empty state are means over any states that are degenerate with them. Those within 0.3 eV can differ, since a flatter band nearby can outweigh that state.", "The rest of the states lies in shells that aren't named, such as most elements' outer s, or in no orbital, as between the atoms. Most metals' empty p shells aren't projected on, so their neighbours' counts and shares take in part of that weight.", "The empty d shell of Ba is projected on for the shares, and not for the counts.", "The d shell of Ba is wide enough to take in part of the neighbours' states, so its weight in the filled states can be too high.", "These states are calculated without spin–orbit coupling, which would split Ba 5p and Hf 5d.", "The remaining notes are on the crystal's structure and ground state.", "The gap in r²SCAN is typically 20 to 30% too narrow, by our tests."], "values": {"filled_shells": {"Ba 5p": {"electrons_per_atom": 5.9, "centre_eV": -10.59, "lower_mark_eV": -10.9, "upper_mark_eV": -9.7}, "Hf 5d": {"electrons_per_atom": 1.8, "centre_eV": -2.62, "lower_mark_eV": -5.1, "upper_mark_eV": -1.4}, "O 2p": {"electrons_per_atom": 5.2, "centre_eV": -1.52, "lower_mark_eV": -3.3, "upper_mark_eV": -0.3}}, "shares_within_0.3_eV_of_the_valence_band_top_percent": {"O 2p": 94, "Ba 5d": 2, "the rest": 3}, "shares_within_0.3_eV_of_the_conduction_band_bottom_percent": {"Ba 5d": 59, "Hf 5d": 35, "O 2p": 2, "the rest": 3}, "shares_of_the_highest_filled_state_percent": {"O 2p": 94, "Ba 5d": 2, "the rest": 4}, "shares_of_the_lowest_empty_state_percent": {"Hf 5d": 84, "Ba 5d": 15, "the rest": 1}}, "structure": {"cell": {"a": 4.174, "c": 21.812}, "sites": [["Ba", "2a", 0, 0, 0], ["Ba", "4e", 0, 0, 0.1861], ["Hf", "4e", 0, 0, 0.4032], ["O", "2b", 0, 0, 0.5], ["O", "4e", 0, 0, 0.3078], ["O", "8g", 0, 0.5, 0.0958]], "relaxed_in": "r²SCAN", "starting_structure": "a calculated one from the Materials Project"}, "ground_state": {"method": "r²SCAN", "program": "our DFT code", "energy_above_hull_meV_per_atom": 0, "magnetic_order": "none"}, "notes_on_the_results": {"notes": ["The highest energy at which Ba 5p holds most of the states is −10.23 eV, and the next band begins 0.50 eV above that."]}, "run_times": {"this_property": ["Our DFT code, r²SCAN single point with density of states, 2 runs (12 atoms, 6×6×6 k-mesh, 14×14×14 k-mesh for the density of states): 26 to 31 s each on 16 vCPUs (Intel Xeon).", "Of these, the runs added for the analysis of the shells used 8.3 vCPU-minutes.", "Of these, the runs added for the analysis of the band edges used 6.9 vCPU-minutes."]}}